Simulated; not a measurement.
{"formula": "Sr3BiO6", "space_group": "R-3", "property": "magnetic ordering temperature, exchange couplings and magnons", "method": {"name": "r²SCAN linear response, with a classical Monte Carlo", "program": "The DFT code and UppASD 6.0.2"}, "notes": ["These values belong to the calculated collinear order, which may well not be the real one, and another order would have others.", "The spins are turned slightly, with all the electrons free to relax, and the energy is mapped on E = −Σ J e·e over pairs of unit vectors, so a positive J favours parallel spins.", "The Curie–Weiss temperature is much rougher than an ordering temperature, and can have the wrong sign where couplings compete.", "A coupling's neighbours are the number of such pairs that an atom of its first site has, on average.", "The values leave out spin–orbit coupling.", "The remaining notes are on the crystal's structure and ground state.", "r²SCAN can give a metal moments that are too large, or that the real one lacks, and can choose the wrong order."], "caution": "Some of these results are doubtful; see the notes after them.", "values": {"curie_temperature_K": 77, "mean_field_temperature_K": 110, "curie_weiss_temperature_K": 110, "model_keeps_the_order": true, "magnon_bandwidth_meV": 507, "spin_wave_stiffness_meV_Å2": 591, "exchange_stiffness_pJ_per_m": 1.4, "mean_spins_with_what_they_induce_μB": {"O": 0.17}, "chief_couplings": [{"pair": "O–O", "distance_Å": 2.92, "neighbours": 2, "J_meV": 3.9}, {"pair": "O–O", "distance_Å": 3.01, "neighbours": 2, "J_meV": 2.0}, {"pair": "O–O", "distance_Å": 3.23, "neighbours": 2, "J_meV": 0.38}, {"pair": "O–O", "distance_Å": 3.3, "neighbours": 1, "J_meV": 0.34}, {"pair": "O–O", "distance_Å": 3.69, "neighbours": 2, "J_meV": 0.36}, {"pair": "O–O", "distance_Å": 3.83, "neighbours": 1, "J_meV": 0.2}, {"pair": "O–O", "distance_Å": 4.19, "neighbours": 1, "J_meV": 8.1}, {"pair": "O–O", "distance_Å": 4.28, "neighbours": 2, "J_meV": 0.7}, {"pair": "O–O", "distance_Å": 4.81, "neighbours": 2, "J_meV": 0.7}, {"pair": "O–O", "distance_Å": 4.9, "neighbours": 1, "J_meV": 2.3}]}, "structure": {"cell": {"a": 6.211, "c": 14.778}, "sites": [["Sr", "3a", 0, 0, 0], ["Sr", "6c", 0, 0, 0.2706], ["Bi", "3b", 0, 0, 0.5], ["O", "18f", 0.0408, 0.2891, 0.5846]], "relaxed_in": "r²SCAN", "starting_structure": "a calculated one from the Alexandria database"}, "ground_state": {"method": "r²SCAN", "program": "dft", "energy_above_hull_meV_per_atom": 111, "magnetic_order": "ferromagnetic", "kind_of_order_is_decided_in_this_method": false}, "notes_on_the_results": {"notes": ["No d or f shell in it has a moment of over 0.25 μB, so the model takes the atoms with the largest moments for its spins. Such moments needn't act as rigid spins, so its temperatures may be far off.", "An oxide or a halide without a gap is often a false metal, whose couplings can be far from the real crystal's.", "In this calculation it is a metal.", "All of one atom's couplings add up to: O +28.4 meV. The model fades them out between 12 and 24 Å, and each sum is of the faded ones, though the chief couplings are given whole.", "In the model this order is stable against every small turn, so no spiral, canting or other order lies lower.", "Moments this small change their size as they turn, which the model leaves out, so the temperatures may be wrong by a factor of two or more.", "The magnons are from linear spin-wave theory without anisotropy. The higher magnons would be broadened by the electrons' spin flips. The model holds these small moments at a fixed size, so its magnons may be far off.", "The response is on a k-mesh of 512 points, with a smearing of 0.1 eV.", "A metal's distant couplings converge slowly. In our test on 142 metals of up to 16 atoms, by the force theorem, a k-mesh 1.5 times as fine, with the couplings faded out by 36 Å, changed the mean-field temperature by a median 1%. It changed those stiffnesses and magnon speeds that we would give as values by a median 3%, and one in ten by over 14%, and it reversed the order's stability against small turns in 9 of the metals.", "The remaining notes are on the crystal's structure and ground state.", "Another structure of this formula, one from Alexandria in space group R-3 too but with its atoms arranged differently, lies 19 meV per atom below the crystal.", "The crystal's carriers and moments are those of holes in its anions' p bands. A functional without exact exchange spreads such holes too far, and so can a hybrid on the same symmetric structure. A real crystal would probably trap them, on single anions or in bonds between two, and not be a magnetic metal."]}, "run_times": {"this_property": ["r²SCAN single point (10 atoms, 98 k-points, spin-polarised, light settings): 7 s on 4 vCPUs (AMD EPYC).", "r²SCAN single point with exchange couplings (10 atoms, 8×8×8 k-mesh, spin-polarised): 4.1 min on 8 vCPUs (Intel Xeon).", "UppASD, classical Heisenberg Monte Carlo temperature scan with the model's ground state and spin waves (6 spins and 6,360 couplings per cell, supercells of some thousands of spins): 6.7 min on 2 vCPUs (AMD EPYC).", "Together these used 47 vCPU-minutes."]}}